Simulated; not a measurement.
{"formula": "Y6Pt5Ag", "space_group": "Immm", "property": "Bader charges", "method": {"name": "r²SCAN, with Bader's analysis of the density", "program": "our DFT code", "known_error": "In our tests on over 100 crystals, our DFT code's and VASP's mean charges of an element differed by 0.01 e in the median, and by about 0.3 e at most, in perchlorates, where our DFT code's match a calculation with all the electrons."}, "notes": ["Sites are numbered by element in the order of the structure's list, and are given only where an element's atoms differ by 0.05 e or more.", "A Bader charge is not an oxidation state: in a salt it's usually smaller, and in an alloy it also counts how the atoms share the space.", "Our own script averages the atoms' charges, and gives any maximum of the density on a bond between two like atoms of a non-metal or metalloid to those atoms.", "Electrons between the atoms, as in an electride, count as an atom's unless the density has a maximum there.", "The values leave out spin–orbit coupling."], "values": {"mean_charges_e": {"Y": 1.73, "Pt": -1.87, "Ag": -1.03}, "charges_of_unlike_sites_e": {"Pt1": -1.94, "Pt2": -1.83, "Pt3": -1.88}, "mean_basin_volumes_Å3": {"Y": 14.7, "Pt": 28.9, "Ag": 24.5}}, "structure": {"cell": {"a": 4.934, "b": 7.022, "c": 14.863}, "sites": [["Y", "4g", 0, 0.2413, 0], ["Y", "8l", 0, 0.2541, 0.3303], ["Pt", "2b", 0, 0.5, 0.5], ["Pt", "4i", 0, 0, 0.1705], ["Pt", "4j", 0.5, 0, 0.3421], ["Ag", "2c", 0.5, 0.5, 0]], "relaxed_in": "r²SCAN", "starting_structure": "a calculated one from the Alexandria database"}, "ground_state": {"method": "r²SCAN", "program": "our DFT code", "energy_above_hull_meV_per_atom": 59, "magnetic_order": "none"}, "run_times": {"this_property": ["Our DFT code, r²SCAN single point with Bader charges (12 atoms, 360 k-points): 17 s on 16 vCPUs (Intel Xeon)."]}}